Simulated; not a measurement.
{"defect": "one of the stack's own Ge–Ge bonds", "place": "0.8 Å into the Ge from interface 2, Ge(001) under GeO₂", "stack": "GeO₂ on Ge(001)", "series": ["the bonds between two cations or two anions in one stack, in a stack of GeO₂ on Ge(001)"], "model": "The clean cell has 193 atoms and is 11.4 × 11.4 Å in the plane. It repeats 18 Å of Ge and 11 Å of amorphous GeO₂, with no vacuum. In the plane the Ge has r²SCAN's lattice constant (a = 5.677 Å). The film is one small, fully bonded network of about 3.6 g/cm³, which stands in for the glass. The channel's atoms with one, two and three bonds to O number 4, 4 and 0 at interface 1, and 1, 4 and 3 at interface 2. The cell is one of 48 networks that were annealed by switching bonds under a model of springs, with six H atoms on chosen sorts of site. The learned potential PET-MAD relaxed the lowest, and r²SCAN chose among eight for a low energy, a clean gap, a small field in the channel and a usual density. The cell was aged until 47 anneals and pushes with PET-MAD proposed nothing that r²SCAN put 0.01 eV lower. r²SCAN then relaxed its atoms and its period. A real interface has many local structures, and this is only one.", "method": "Plane-wave PAW DFT in our DFT code, with waves that fade out about a cutoff of 510 eV and end at 561, the one k-point (¼, ¼, ¼) and 0.01 eV of Gaussian smearing. The meta-GGA r²SCAN and the screened hybrid HSE06 each relaxed all the atoms, at a fixed lattice. The learned potential PET-MAD, which knows no charge, relaxed 44 starts near this site and proposed 12 forms. Rough neutral single points, and then the relaxed states' orbitals, suggested which charges could be stable with the Fermi level between about -1.6 and 2.0 eV on HSE06's scale below. No charge past ±4 was tried, nor past ±2 in a cell that differs from the clean one only by an O atom or an added H. r²SCAN relaxed the likeliest forms, and some that were built by rule, with the charge 0. In each charge that it held, it also relaxed any new form among the lowest two that another learned potential found from those forms and 32 or more distortions. That search had two rounds, whose starts and forms are counted together, repeats included. The second had more and other distortions, and handed up to twice as many forms to r²SCAN. HSE06 relaxed the lowest of them and further starts, with the charge 0. Each charge's lowest state was then solved again, in every functional, with a free spin and a search for lower electronic states. A charge counts only if it stays at the defect. Its periodic images are removed by this study's own solution of Komsa and Pasquarello's model, with a Gaussian charge and a fitted dipole between layers of calculated permittivity, lined up at the far atoms. As a check, HSE06 relaxed each state again in a cell of twice the area, without that search. A layer's band edges are calculated apart, in the same functional on a k-mesh, and lined up by the potential at its inner atoms. They are the bulk material's, and lack a thin layer's confinement, though a monolayer's are those of the lone sheet. A crystal's have r²SCAN's shift from spin–orbit coupling, which nothing else has, and a glass's lie in the tails of its bands. No energy has vibrations or temperature.", "known_errors": "Against 10 measured levels of dangling bonds at Si and SiC under SiO₂, HSE06 was 0.58 eV off on average (28% of the gap). That failed our check, as it did no better between like cases than predicting no change. On Si its +1/0 levels were on average 0.31 eV too low (28%), and its 0/−1 levels 0.13 eV too high (12%). On SiC those of a C adatom over a second-layer C, which may not be the measured centre, were 2.01 eV too high (62%). Against 46 measured levels of main-group defects in bulk crystals, placed in the middle of such stacks' channels, HSE06 gave a value for 43, and was 0.13 eV off on average (7% of the gap). That missed our marks, but beat predicting no change between like cases. Against 24 measured levels of transition metals placed likewise, HSE06 was 0.18 eV off on average (13% of the gap). That passed our check. Against 9 measured levels in insulators, which are less surely assigned, HSE06 gave a value for 7, and was 0.54 eV off on average (8% of the insulator's calculated gap), mostly too low. That missed our marks, but beat predicting no change between like cases. Against 36 measured valence offsets at insulators, HSE06 was 0.73 eV off on average (36% of their size), mostly too low. That missed our marks, but beat predicting no change between like cases. HSE06's isotropic hyperfine couplings were a median of 22% from 9 measured ones. That missed our marks, but beat predicting no change between like cases. This stack's HSE06 barrier for holes from Ge into amorphous GeO₂, as a mean over its interfaces, is 0.64 eV (16%) under the median of 3 laboratories' measurements, which span 0.9 eV. A 4×4 k-mesh moved r²SCAN's formation energies of seven defects by up to 0.03 eV (about 1%) in a stack on Si that is 12 Å wide, and a Si vacancy's by 0.18 eV (about 5%) in one of 11 Å. The search for forms had one round unless the method says two, and it can miss a lower one, above all in a glass. After one round, a harder search put some charge over 0.1 eV lower in r²SCAN in 18 of 70 random defects, by 0.55 eV on average (19% of those formation energies) and up to 1.3. After two, a third round did so in 8 of 50 others, by 0.47 eV on average (23% of those formation energies) and up to 1.0. A state with fewer than two unpaired electrons had our DFT code's light search for lower electronic states, and its standard one lowered none of 180 such states. In 139 defects, VASP's r²SCAN levels on the same structures differed by 0.02 eV on average (0.8% of the first layer's HSE06 gap).", "notes": ["The clean stack has this site as it stands, so the formation energies are only those of charging or reshaping it.", "No other charge was run, as no form had an orbital at the defect that could take one in that range. This cell can't show a shallow level."], "conventions": "Edges, levels and orbitals count from each functional's own valence edge of Ge, where that layer comes nearest to the defect. A formation energy has the Fermi level there. Atoms keep their numbers in the clean stack. The near atoms' places count from the defect's centre, with z across the layers. Each is at its periodic image nearest that, so a bond may cross the cell's edge. An IAO charge is an atom's charge in our DFT code's intrinsic atomic orbitals.", "the_site_in_the_clean_stack_in_HSE06": {"atoms": [{"atom": "Ge7", "bonds_angstrom": ["O 1.802", "Ge 2.417", "Ge 2.431", "Ge 2.436"], "bond_angles_degrees": [104.4, 106.8, 109.0, 110.6, 110.9, 114.6], "iao_charge": 0.39}, {"atom": "Ge111", "bonds_angstrom": ["O 1.748", "O 1.756", "O 1.761", "Ge 2.431"], "bond_angles_degrees": [102.1, 104.0, 106.5, 109.5, 112.6, 121.2], "iao_charge": 1.27}]}, "band_edges_eV": {"HSE06": {"Ge": {"valence": 0.0, "conduction": 0.67}, "amorphous GeO₂": {"valence": -3.17, "conduction": 2.02}}, "HISS": {"Ge": {"valence": 0.0, "conduction": 0.93}, "amorphous GeO₂": {"valence": -3.66, "conduction": 2.62}}, "TASK": {"Ge": {"valence": 0.0, "conduction": 0.73}, "amorphous GeO₂": {"valence": -2.77, "conduction": 2.46}}, "r²SCAN": {"Ge": {"valence": 0.0, "conduction": 0.26}, "amorphous GeO₂": {"valence": -2.48, "conduction": 1.46}}, "G₀W₀ from HSE06, in the bulk crystal, on HSE06's scale, with no like correction to the defect's levels": {"known_error": "G₀W₀'s edges aren't shown to be better than the hybrids'.", "Ge": {"valence": -0.51, "conduction": 0.27}}}, "lowest held charges as the Fermi level rises through the gap of Ge": {"HSE06": ["0"], "HISS": ["0"], "TASK": ["0"], "r²SCAN": ["0"]}, "charge_states": [{"charge": "0", "formation_energy_eV": {"HSE06": 0.0, "HISS": 0.0, "r²SCAN": 0.0}, "in_HSE06": {"net_spin_moment_mu_B": 0, "atoms": [{"atom": "Ge7", "bonds_angstrom": {"O174": 1.802, "Ge16": 2.417, "Ge111": 2.431, "Ge15": 2.436}, "bond_angles_degrees": [104.4, 106.8, 109.0, 110.6, 110.9, 114.6], "iao_charge": 0.39, "iao_charge_in_the_clean_stack": 0.39}, {"atom": "Ge111", "bonds_angstrom": {"O173": 1.748, "O176": 1.756, "O184": 1.761, "Ge7": 2.431}, "bond_angles_degrees": [102.1, 104.0, 106.5, 109.5, 112.6, 121.2], "iao_charge": 1.27, "iao_charge_in_the_clean_stack": 1.27}], "distances_across_the_defect_angstrom": {"Ge7–Ge111": 2.43}, "largest_move_of_a_host_atom_angstrom": {"within 5 Å": 0.0, "beyond": 0.01}, "included_correction_for_periodic_images_eV": 0.0, "near_atoms_angstrom": {"Ge7": [0.49, 0.66, 0.89], "Ge111": [-0.49, -0.66, -0.89], "O173": [-1.03, 0.53, -2.05], "O174": [1.62, 1.79, 0.05], "O176": [0.67, -1.74, -1.65], "O184": [-1.96, -1.61, -0.63], "Ge16": [1.78, -0.86, 2.26], "Ge15": [-1.23, 1.9, 2.1], "Ge113": [-0.34, 1.93, -2.81], "Ge100": [1.92, -2.85, -1.11], "Ge2": [-2.68, -2.42, 0.76], "O162": [-0.54, 3.37, -1.85], "O191": [1.29, 1.55, -3.33], "Ge6": [3.23, -2.09, 0.77], "Ge8": [2.8, 3.02, 0.56], "Ge21": [0.3, -2.29, 3.55], "Ge20": [-2.57, 0.45, 3.51], "Ge24": [3.26, 0.59, 3.5], "Ge23": [0.22, 3.4, 3.41]}}, "change of HSE06's formation energy in a cell of twice the area, eV": 0.0}], "run_times": ["r²SCAN relaxation in our DFT code, 4 runs (193 atoms): 119 to 198 s each on 16 vCPUs (AMD EPYC, AMD EPYC 9755).", "search of the defect's forms with the learned potential PET-MAD, 2 runs (193 atoms): 166 to 222 s each on 16 vCPUs (Intel Xeon).", "r²SCAN single point with a search for lower states in our DFT code (193 atoms): 159 s on 16 vCPUs (AMD EPYC).", "r²SCAN rough single points on the proposed forms in our DFT code, 3 runs (193 atoms): 103 to 219 s each on 16 vCPUs (AMD EPYC, AMD EPYC 9R45, Intel Xeon).", "relaxations with a learned potential, and not DFT, 2 runs (193 atoms): 5 to 10 s each on one shared H100.", "r²SCAN single point with a search for lower states in our DFT code (193 atoms): 12 s on one H100.", "r²SCAN relaxation in our DFT code, 2 runs (193 atoms): 13 to 14 s each on one H100.", "HSE06 relaxation in our DFT code, 2 runs (193 atoms): 317 to 469 s each on 32 vCPUs (AMD EPYC, AMD EPYC 9755).", "HSE06 single point with a search for lower states in our DFT code (193 atoms): 48 s on one H200.", "HSE06 single point with a search for lower states in our DFT code (193 atoms): 44 s on one H100.", "HISS single point with a search for lower states in our DFT code (193 atoms): 58 s on one H100.", "HISS single point with a search for lower states in our DFT code (193 atoms): 60 s on one H200.", "TASK single point with a search for lower states in our DFT code (193 atoms): 14 s on one H100.", "TASK single point with a search for lower states in our DFT code (193 atoms): 150 s on 16 vCPUs (AMD EPYC).", "HSE06 relaxation in our DFT code (386 atoms): 55 s on one H200.", "HSE06 relaxation in our DFT code (386 atoms): 42 s on one H100."]}